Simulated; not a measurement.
{"formula": "La2Au3Al4Ge", "space_group": "P-4m2", "property": "plasma frequency and Fermi velocity", "method": {"name": "r²SCAN", "program": "The DFT code and BoltzTraP2 26.3.1", "known_error": "In our tests on 28 metals, its plasma frequencies missed the measured ones by 13% in the median and were mostly too high, most of all in the magnets Fe and FeSn, at 1.7 and 2.6 times the measured."}, "notes": ["BoltzTraP2 interpolated the bands from 4356 irreducible k-points. The sums over the Fermi surface are at 300 K, without spin–orbit coupling. The plasma frequency is Drude's, unscreened. All electrons are taken to have one mean free path λ, which isn't calculated. Correlations that make electrons heavier are left out."], "values": {"plasma_frequency_eV": 4.32, "rms_fermi_velocity_1e5_m_per_s": 6.51, "resistivity_times_mean_free_path_1e-16_ohm_m2": 17.9, "lowest_plasma_frequency_eV": 2.95, "highest_plasma_frequency_eV": 4.86, "resistivity_times_mean_free_path_along_best_axis_1e-16_ohm_m2": 14.3, "resistivity_times_mean_free_path_along_worst_axis_1e-16_ohm_m2": 35.1}, "structure": {"cell": {"a": 4.455, "c": 10.42}, "sites": [["La", "2g", 0, 0.5, 0.2474], ["Au", "1a", 0, 0, 0], ["Au", "2g", 0, 0.5, 0.6284], ["Al", "1c", 0.5, 0.5, 0.5], ["Al", "1d", 0, 0, 0.5], ["Al", "2g", 0, 0.5, 0.8685], ["Ge", "1b", 0.5, 0.5, 0]], "relaxed_in": "r²SCAN", "starting_structure": "a calculated one from the Alexandria database"}, "ground_state": {"method": "r²SCAN", "program": "dft", "energy_above_hull_meV_per_atom": 0, "magnetic_order": "none"}, "notes_on_the_results": {"notes": ["The plasma frequency is 4.86 eV in the ab plane and 2.95 along c, with a root mean square of 4.32. On their own k-mesh, these sums have 0.35 states per eV and atom at the Fermi level.", "The resistivity times λ is 14.3 × 10⁻¹⁶ Ω m² in the ab plane and 35.1 along c, with a harmonic mean of 17.9."]}, "run_times": {"this_property": ["r²SCAN single point with band energies (10 atoms, 256 k-points, bands at 50 k-points): 28 s on 4 vCPUs (AMD EPYC).", "r²SCAN single point with band energies, 13 runs (10 atoms, 256 k-points): from 11 s (bands at 105 k-points) to 80 s (bands at 1,452 k-points) on 16 vCPUs (AMD EPYC), summing to 8.2 min.", "BoltzTraP2, band interpolation and Boltzmann transport, 5 runs (10 atoms): from 3 s (4 bands, 50 irreducible k-points) to 22 s (5 bands, 1,650 irreducible k-points) on 4 vCPUs (AMD EPYC), summing to 39 s.", "BoltzTraP2, band interpolation and Boltzmann transport (10 atoms, 5 bands, 4,356 irreducible k-points): 97 s on 32 vCPUs (Intel Xeon).", "Together these used 3.1 vCPU-hours."]}}